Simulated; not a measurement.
{"formula": "Ag5Sc2F12", "space_group": "C2/m", "property": "band gap and magnetic moments under pressure", "method": {"name": "r²SCAN, from cells of slightly less and more volume with the shape and atoms relaxed, at 0 K", "program": "dft", "known_error": "In our tests of r²SCAN on nine mostly stiff crystals without moments, the gap's dE/d ln V was on average 1.0 eV from the measured one and its dE/dP 7 meV per GPa, though a soft crystal's error per GPa can be many times that, and those tests say nothing of a magnet's slopes."}, "notes": ["The remaining notes are on the crystal's structure and ground state.", "r²SCAN can choose the wrong magnetic order, or give one to a crystal that really has none."], "caution": "Some of these results are doubtful; see the notes after them.", "structure": {"cell": {"a": 12.115, "b": 7.464, "c": 6.609, "beta": 119.98}, "sites": [["Ag", "2a", 0, 0, 0], ["Ag", "4i", 0.2674, 0, 0.5384], ["Ag", "4i", 0.3006, 0, 0.983], ["Sc", "4h", 0, 0.2507, 0.5], ["F", "4i", 0.1001, 0, 0.6685], ["F", "4i", 0.4933, 0, 0.6769], ["F", "8j", 0.0664, 0.188, 0.2689], ["F", "8j", 0.1881, 0.3076, 0.716]], "relaxed_in": "r²SCAN", "starting_structure": "a calculated one from the Alexandria database"}, "values": {"gap_slope_with_pressure_meV_per_GPa": 1.1, "gap_slope_with_log_volume_eV": -0.06, "least_direct_gap_slope_with_log_volume_eV": -0.19, "log_moment_slope_with_log_volume": 0.25, "hydrostatic_bulk_modulus_GPa": 55.3}, "ground_state": {"method": "r²SCAN", "program": "dft", "energy_above_hull_meV_per_atom": 58, "band_gap_eV": 0.24, "magnetic_order": "antiferromagnetic"}, "notes_on_the_results": {"notes": ["With 1% less and more volume (steps of 0.01 in ln V), and the shape and atoms relaxed, in the same magnetic order, the pressure changes by +0.57 and −0.54 GPa, which is a bulk modulus of 55.3 GPa. Each 1% of volume changes a by 0.16%, b by 0.46% and c by 0.60%, and the angles too.", "The r²SCAN gap changes by +1 meV when squeezed and by −1 meV when stretched, so dE/d ln V is −0.06 eV and dE/dP is 1.1 meV per GPa.", "The least direct gap changes by +1 meV when squeezed and by −3 meV when stretched, so its dE/d ln V is −0.19 eV and its dE/dP is 3.5 meV per GPa. The two sides differ, so that slope is rough.", "The integral of the spin density's size, which is 0.06 μB per atom, changes by −0.26% when squeezed and by +0.23% when stretched, so d ln m/d ln V is 0.25.", "In this method a strain lowers the structure's energy, so it is mechanically unstable, and these results are for it with its symmetry kept.", "A slope of under 1 eV in the volume is within the method's error, so even its sign is unsure.", "The remaining notes are on the crystal's structure and ground state.", "Without a U, the gap in r²SCAN of a compound with moments on an open d shell can be several times too narrow."]}, "run_times": {"this_property": ["r²SCAN relaxation in a fixed cell, 9 runs (38 atoms, 81 k-points, spin-polarised): from 57 s to 4.6 min (both of those: 4 steps) on 16 vCPUs, summing to 22 min.", "r²SCAN single point with band energies, 3 runs (38 atoms, 81 k-points, spin-polarised): from 79 s (bands at 102 k-points) to 87 s (bands at 94 k-points) on 16 vCPUs, summing to 4.1 min.", "Together these used 6.8 vCPU-hours."]}}